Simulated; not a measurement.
{"formula": "Cs3NaAu2As2", "space_group": "Pm", "property": "orbital make-up of the electronic states", "method": {"name": "r²SCAN+rVV10, with Löwdin's projections of the states", "program": "our DFT code", "known_error": "In our tests on 61 crystals, our DFT code and VASP agreed within 0.05 eV on a centre and 1 point on a share nine times in ten, but another choice of orbitals often changes a share by 10 to 60% of itself, and typically moves a centre by 0.1 eV, or by 0.3 for an early metal's d and 0.7 for a metal's p."}, "notes": ["Our DFT code projects the states on free atoms' orbitals, made orthogonal by Löwdin's method, and our own script averages over energy, so counts and shares are approximate.", "A shell's centre is the mean energy of the middle 80% of its filled states, over all its element's atoms, and its marks are the means around their 10% and 90% points. Its count includes its share of the bonds, so a formally empty shell has one too.", "Energies are from the valence-band top, and states are counted down to −12 eV, or −17 for Cs 5p, As 4s and As 4p. A shell may have gaps between its marks, so its centre is a mean and needn't be a level. Weight in a distant band can pull a mark far out, and the centre too.", "The shares of the highest filled and the lowest empty state are means over any states that are degenerate with them. Those within 0.3 eV can differ, since a flatter band nearby can outweigh that state.", "The empty d shell of Cs isn't projected on, so the other atoms' shares take in part of that weight.", "These states are calculated without spin–orbit coupling, which would split Au 5d and Cs 5p."], "caution": "Some of these results are doubtful; see the notes after them.", "values": {"filled_shells": {"Cs 5p": {"electrons_per_atom": 6.0, "centre_eV": -9.58, "lower_mark_eV": -10.3, "upper_mark_eV": -8.9}, "Au 5d": {"electrons_per_atom": 9.7, "centre_eV": -3.81, "lower_mark_eV": -4.8, "upper_mark_eV": -2.7}, "As 4s": {"electrons_per_atom": 1.8, "centre_eV": -9.97, "lower_mark_eV": -11.0, "upper_mark_eV": -5.7}, "As 4p": {"electrons_per_atom": 4.4, "centre_eV": -1.57, "lower_mark_eV": -4.6, "upper_mark_eV": -0.2}}, "shares_within_0.3_eV_of_the_valence_band_top_percent": {"As 4p": 72, "Au 5d": 12, "the rest": 16}, "shares_within_0.3_eV_of_the_conduction_band_bottom_percent": {"As 4p": 13, "As 4s": 3, "Au 5d": 2, "the rest": 82}, "shares_of_the_highest_filled_state_percent": {"As 4p": 70, "Au 5d": 13, "the rest": 17}, "shares_of_the_lowest_empty_state_percent": {"As 4p": 16, "As 4s": 4, "Au 5d": 3, "the rest": 77}}, "structure": {"cell": {"a": 6.683, "b": 6.296, "c": 6.574, "beta": 105.82}, "sites": [["Cs", "1a", 0, 0, 0], ["Cs", "1a", 0.3321, 0, 0.6408], ["Cs", "1b", 0.6546, 0.5, 0.9243], ["Na", "1b", 0.3821, 0.5, 0.3286], ["Au", "2c", 0.8077, 0.2426, 0.4486], ["As", "1a", 0.5489, 0, 0.2119], ["As", "1b", 0.0791, 0.5, 0.6318]], "relaxed_in": "r²SCAN+rVV10", "starting_structure": "a calculated one from the Open Quantum Materials Database"}, "ground_state": {"method": "r²SCAN+rVV10", "program": "our DFT code", "energy_above_hull_meV_per_atom": 51, "magnetic_order": "none"}, "notes_on_the_results": {"notes": ["The highest energy at which Cs 5p holds most of the states is −8.72 eV, and the next band begins 3.50 eV above that.", "The rest of the states lies in shells that aren't named, such as most elements' outer s, or in no orbital, as between the atoms. At the conduction-band bottom it is so large that the named shells are a poor description. Most metals' empty p shells aren't projected on, so their neighbours' counts and shares take in part of that weight.", "The remaining notes are on the crystal's structure and ground state.", "At its size, the gap in r²SCAN+rVV10 is typically 20 to 40% too narrow, by our tests, and can be under half the real one."]}, "run_times": {"this_property": ["Our DFT code, r²SCAN+rVV10 single point with density of states (8 atoms, 4×4×4 k-mesh, 9×9×9 k-mesh for the density of states): 23 s on 16 vCPUs (AMD EPYC)."]}}